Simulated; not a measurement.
{"formula": "MgZr6In", "space_group": "P4/mmm", "property": "Bader charges", "method": {"name": "r²SCAN, with Bader's analysis of the density", "program": "our DFT code", "known_error": "In our tests on over 100 crystals, our DFT code's and VASP's mean charges of an element differed by 0.01 e in the median, and by about 0.3 e at most, in perchlorates, where our DFT code's match a calculation with all the electrons."}, "notes": ["Sites are numbered by element in the order of the structure's list, and are given only where an element's atoms differ by 0.05 e or more.", "A Bader charge is not an oxidation state: in a salt it's usually smaller, and in an alloy it also counts how the atoms share the space.", "Our own script averages the atoms' charges, and gives any maximum of the density on a bond between two like atoms of a non-metal or metalloid to those atoms.", "Electrons between the atoms, as in an electride, count as an atom's unless the density has a maximum there."], "values": {"mean_charges_e": {"Mg": 1.42, "Zr": 0.01, "In": -1.5}, "charges_of_unlike_sites_e": {"Zr1": -0.37, "Zr2": 0.46, "Zr3": 0.0}, "mean_basin_volumes_Å3": {"Mg": 6.7, "Zr": 24.0, "In": 28.7}}, "structure": {"cell": {"a": 4.472, "c": 8.955}, "sites": [["Mg", "1a", 0, 0, 0], ["Zr", "1c", 0.5, 0.5, 0], ["Zr", "1d", 0.5, 0.5, 0.5], ["Zr", "4i", 0, 0.5, 0.251], ["In", "1b", 0, 0, 0.5]], "relaxed_in": "r²SCAN", "starting_structure": "a calculated one from the Alexandria database"}, "ground_state": {"method": "r²SCAN", "program": "our DFT code", "energy_above_hull_meV_per_atom": 24, "magnetic_order": "none"}, "run_times": {"this_property": ["Our DFT code, r²SCAN single point with Bader charges (8 atoms, 486 k-points): 20 s on 4 vCPUs (AMD EPYC)."]}}